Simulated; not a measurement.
{"formula": "La5Ag2Sn", "space_group": "I4/mcm", "property": "plasma frequency and Fermi velocity", "method": {"name": "r²SCAN", "program": "The DFT code and BoltzTraP2 26.3.1", "known_error": "In our tests on 28 metals, its plasma frequencies missed the measured ones by 13% in the median and were mostly too high, most of all in the magnets Fe and FeSn, at 1.7 and 2.6 times the measured."}, "notes": ["BoltzTraP2 interpolated the bands from 1881 irreducible k-points. The sums over the Fermi surface are at 300 K, without spin–orbit coupling. The plasma frequency is Drude's, unscreened. All electrons are taken to have one mean free path λ, which isn't calculated. Correlations that make electrons heavier are left out.", "These are the figures of the magnetic order that is given, and can change much with that order."], "caution": "The crystal's structure or ground state is in some doubt; see the notes after the results.", "structure": {"cell": {"a": 8.547, "c": 13.738}, "sites": [["La", "4c", 0, 0, 0], ["La", "16l", 0.1594, 0.6594, 0.1493], ["Ag", "8h", 0.3713, 0.8713, 0], ["Sn", "4a", 0, 0, 0.25]], "relaxed_in": "r²SCAN", "starting_structure": "a calculated one from the Alexandria database"}, "values": {"plasma_frequency_eV": 1.9, "rms_fermi_velocity_1e5_m_per_s": 2.06, "resistivity_times_mean_free_path_1e-16_ohm_m2": 31.2, "lowest_plasma_frequency_eV": 1.82, "highest_plasma_frequency_eV": 1.95, "resistivity_times_mean_free_path_along_best_axis_1e-16_ohm_m2": 30.6, "resistivity_times_mean_free_path_along_worst_axis_1e-16_ohm_m2": 32.6, "spin_polarisation_of_current_percent": 10}, "ground_state": {"method": "r²SCAN", "program": "dft", "energy_above_hull_meV_per_atom": 12, "magnetic_order": "ferromagnetic"}, "notes_on_the_results": {"notes": ["The plasma frequency is 1.95 eV in the ab plane and 1.82 along c, with a root mean square of 1.90.", "The resistivity times λ is 30.6 × 10⁻¹⁶ Ω m² in the ab plane and 32.6 along c, with a harmonic mean of 31.2.", "The mean plasma frequency is 1.41 eV for the majority spin and 1.27 eV for the minority spin, which add in squares. In these sums the two spins have 0.50 and 0.52 states per eV and atom, with root-mean-square velocities of 2.18 and 1.94 × 10⁵ m/s. With one relaxation time, the current's spin polarisation is 10%, in favour of the majority spin.", "The remaining notes are on the crystal's structure and ground state.", "DFT often gives a metal weak moments that the real one lacks, so this one's may not be real."]}, "run_times": {"this_property": ["r²SCAN single point with band energies, 15 runs (16 atoms, 200 k-points, spin-polarised): from 60 s (bands at 22 k-points) to 5.7 min (bands at 320 k-points) on 16 vCPUs, summing to 43 min.", "BoltzTraP2, band interpolation and Boltzmann transport, 6 runs (16 atoms): from 4 s (26 bands, 22 irreducible k-points) to 42 s (27 bands, 1,881 irreducible k-points) on 4 vCPUs (Intel Xeon), summing to 81 s.", "Together these used 11 vCPU-hours."]}}